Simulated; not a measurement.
{"material": "amorphous SiO₂/largely crystalline HfO₂ with an oxide layer of 75% Li and 25% V", "family": "dipole layers between amorphous silica and largely crystalline hafnia", "design": {"dopant": "V", "codopant": "Li", "share": 75}, "added_cations_1e14_per_cm2": {"Li": 5.44, "V": 1.81}, "method": "Learned potentials made this structure. NEP89 quenched the two films, and PET-MAD relaxed them, and then, with every mass set to 25 u, melted the middle of the stack at 5000 K, held it at 3200 K for 4.5 ps, cooled it to 1400 K in 9 ps and then to 100 K, and relaxed it. r²SCAN at 500 eV (PAW, Γ point, dipole correction) then relaxed it for up to 12 steps, towards 0.12 eV/Å. Atoms tagged 0 stayed where the potentials put them, and those tagged 2 moved as one body. The undoped stacks' and crystalline oxides' values were calculated beforehand in the DFT code, with the same PAW files. A threshold shift is the vacuum step of a blank, which is the same stack with a layer of HfO₂, less this stack's.", "check_against_measurements": "This method missed its check: for six elements, differences between mean shifts were 0.32 V off, where 0.25 was allowed and predicting no change gives 0.44. That supports a large change's direction, and not its size. The other quantities are unchecked. No measured shift was compared for Li. No measured shift was compared for V.", "limits": "There is no silicon channel, gate metal or fixed charge, and the layer was put at the interface by hand. The potentials have no explicit long-range electrostatics. PET-MAD's energies favour large dipoles more than r²SCAN's do, so it probably exaggerates differences between layers. The slab's free faces can set its gap. The melt's height is fixed by an assumed volume for each oxide, which the added thickness mostly repeats.", "note": "This is one small glass. Its step scatters from glass to glass by 0.6 to 1.2 V, depending on the layer, so only the mean of many is a prediction. A state's shares are as the DFT code divides it among the atoms, and another division would give other shares.", "zero_of_the_shifts": "The blank only adds HfO₂ to HfO₂, which should shift nothing, yet its vacuum step lies 0.26 ± 0.05 V from that of the stack with no layer, for an unknown cause. So the zero of these shifts is unsure by about that much, and those from the blank were mostly more negative than the measured ones.", "threshold_shift_of_all_cells_V": {"mean": -0.813, "standard_error": 0.087, "cells": 126, "mean_from_the_stack_with_no_layer": -0.547}, "r2SCAN": {"vacuum_step_hafnia_less_silica_eV": -1.11, "slab_gap_eV": 2.895, "highest_filled_state_shares": {"O": 0.95, "Si": 0.0, "Hf": 0.05, "V": 0.0, "Li": 0.0}, "lowest_empty_state_shares": {"O": 0.27, "Si": 0.0, "Hf": 0.04, "V": 0.68, "Li": 0.01}, "threshold_shift_V": -0.592, "largest_force_left_eV_per_angstrom": 0.104, "dopants": {"Li": {"effective_coordination_number": 3.15, "oxygen_bond_angstrom": 1.974, "share_of_its_oxygens_on_Si": 0.69, "share_of_its_oxygens_on_Hf": 0.5}, "V": {"effective_coordination_number": 3.68, "oxygen_bond_angstrom": 1.702, "share_of_its_oxygens_on_Si": 0.0, "share_of_its_oxygens_on_Hf": 0.75}}, "Si_O_Si_bridges": 43, "oxygens_on_one_Si": 10, "O_O_bonds": 0}, "structure_from_the_learned_potentials": {"cell_angstrom": [10.5, 10.5, 28.0], "elements": "O O O O O Si Si Si Si O Si Si O O O O O O O O Si Si O O Si Si O O O O Si O O Si Si O O Si O O Si Si Si Si O Si O O O O O O Si Si O O O Si O O O O O Si O O O O O Si O O Hf O Hf Hf Hf Hf O O O O O O O O O O O Hf O O O O O O O O O O O O O O Hf Hf Hf O O O O O Hf Hf Hf O O O O O Hf Hf Hf Hf Hf Hf O Hf O Hf Hf O O O O O Hf Hf O O Hf O O O O V O O Li O Li V O O Li Li O O Li Li", "tags": "0110100111100100111001010110001111000011111110111000011100000000001110012211112111212112212221211212122112122121212112121221222211221111212221121111111111111111", "positions_angstrom": [[1.5, 6.109, 8.635], [1.309, 9.044, 16.939], [0.056, 7.21, 12.885], [9.453, 1.032, 5.308], [10.258, 9.557, 12.013], [4.208, 8.184, 6.313], [9.647, 2.476, 6.103], [7.596, 6.282, 11.834], [0.421, 8.105, 11.615], [8.16, 7.783, 11.934], [8.21, 4.746, 9.397], [3.072, 6.487, 8.501], [7.533, 4.379, 8.004], [8.412, 4.933, 12.435], [8.498, 3.562, 5.689], [2.8, 2.696, 7.627], [2.128, 1.489, 9.893], [2.749, 0.652, 12.401], [4.184, 9.213, 10.834], [9.347, 2.106, 7.666], [7.524, 4.675, 6.418], [0.182, 2.759, 13.321], [7.769, 8.031, 7.747], [1.238, 2.771, 12.065], [6.704, 9.218, 7.776], [0.035, 6.64, 8.911], [6.36, 6.292, 12.841], [3.265, 4.152, 5.543], [8.193, 6.123, 6.033], [9.105, 8.671, 5.507], [2.506, 1.88, 11.452], [5.022, 1.942, 13.43], [9.101, 0.378, 9.777], [5.299, 2.12, 11.809], [9.963, 10.041, 5.819], [0.976, 9.902, 5.3], [5.645, 8.907, 6.591], [2.952, 1.328, 8.492], [5.717, 0.754, 11.06], [3.917, 2.747, 11.243], [4.955, 6.235, 13.597], [3.512, 7.799, 11.227], [8.172, 3.421, 11.811], [5.211, 3.324, 14.351], [9.674, 5.339, 9.198], [2.338, 2.895, 6.07], [9.217, 2.411, 12.553], [3.635, 6.726, 10.016], [7.33, 5.812, 10.285], [3.351, 7.867, 7.666], [0.69, 3.065, 5.938], [9.98, 10.101, 7.441], [4.397, 5.188, 6.181], [5.052, 10.258, 9.957], [6.059, 9.21, 9.259], [4.599, 4.627, 13.611], [5.934, 4.643, 5.978], [2.359, 10.478, 5.915], [3.961, 5.355, 7.749], [3.424, 9.337, 5.493], [2.252, 0.192, 7.547], [2.692, 1.472, 5.32], [4.458, 0.77, 8.755], [8.807, 7.499, 6.64], [10.143, 7.243, 7.503], [4.354, 6.725, 5.566], [10.346, 7.694, 10.129], [8.486, 3.398, 10.239], [6.591, 3.085, 11.849], [9.003, 0.622, 8.223], [7.481, 0.161, 7.793], [1.994, 8.251, 11.452], [3.845, 4.988, 22.271], [4.995, 3.238, 22.696], [7.998, 8.61, 18.605], [5.266, 3.469, 17.518], [9.048, 8.756, 13.614], [7.155, 1.187, 15.105], [10.245, 3.247, 22.7], [1.37, 10.233, 19.173], [1.708, 6.742, 18.919], [1.26, 3.23, 19.157], [2.553, 3.245, 22.647], [6.343, 1.552, 17.231], [5.316, 4.989, 20.882], [8.709, 1.672, 16.278], [9.146, 6.913, 17.982], [5.315, 8.49, 20.88], [10.242, 10.246, 22.695], [5.359, 10.063, 17.309], [7.8, 10.245, 22.646], [7.842, 8.494, 20.688], [5.316, 1.492, 20.877], [6.546, 10.158, 19.03], [2.55, 10.242, 22.643], [9.025, 10.254, 18.328], [4.204, 5.348, 17.716], [2.594, 1.497, 20.688], [9.198, 3.238, 18.254], [2.593, 8.496, 20.683], [5.537, 0.024, 15.396], [4.992, 10.241, 22.693], [4.99, 6.739, 22.695], [5.089, 6.738, 15.116], [5.552, 6.766, 17.084], [1.181, 10.247, 21.17], [2.235, 1.5, 18.602], [7.844, 4.993, 20.69], [10.241, 6.743, 22.696], [6.77, 8.492, 17.006], [7.799, 6.747, 22.646], [7.927, 10.354, 13.882], [6.434, 3.241, 21.17], [8.093, 1.519, 18.372], [1.184, 3.247, 21.172], [10.47, 4.086, 14.223], [9.16, 4.867, 16.318], [7.845, 1.496, 20.689], [1.417, 4.209, 16.808], [7.802, 3.244, 22.647], [2.364, 4.81, 18.434], [3.843, 8.49, 22.268], [9.093, 8.494, 22.274], [8.053, 4.925, 18.486], [6.43, 6.741, 21.171], [9.096, 4.993, 22.274], [2.549, 6.746, 22.639], [3.848, 1.491, 22.271], [0.622, 6.676, 15.792], [10.445, 3.048, 16.204], [6.432, 10.242, 21.17], [0.065, 8.496, 20.884], [3.675, 2.994, 18.528], [6.72, 3.357, 19.039], [10.478, 9.597, 14.764], [4.248, 8.214, 17.684], [9.097, 1.496, 22.275], [2.449, 8.62, 18.522], [0.066, 1.5, 20.884], [2.594, 4.991, 20.686], [1.179, 6.745, 21.167], [2.508, 10.352, 15.025], [0.469, 1.726, 14.517], [0.065, 4.995, 20.882], [6.671, 4.985, 17.007], [9.592, 6.551, 16.259], [8.617, 7.298, 15.04], [6.835, 3.205, 14.604], [8.114, 4.693, 14.585], [3.964, 7.112, 12.637], [1.433, 10.209, 13.243], [1.102, 10.332, 15.838], [6.716, 6.711, 18.996], [3.618, 0.139, 18.036], [8.692, 9.15, 10.418], [0.654, 5.856, 13.979], [4.476, 3.078, 15.738], [0.994, 1.356, 16.963], [9.98, 0.862, 11.199], [3.979, 0.394, 13.995]]}, "structure_after_r2SCAN": {"cell_angstrom": [10.5, 10.5, 28.0], "elements": "O O O O O Si Si Si Si O Si Si O O O O O O O O Si Si O O Si Si O O O O Si O O Si Si O O Si O O Si Si Si Si O Si O O O O O O Si Si O O O Si O O O O O Si O O O O O Si O O Hf O Hf Hf Hf Hf O O O O O O O O O O O Hf O O O O O O O O O O O O O O Hf Hf Hf O O O O O Hf Hf Hf O O O O O Hf Hf Hf Hf Hf Hf O Hf O Hf Hf O O O O O Hf Hf O O Hf O O O O V O O Li O Li V O O Li Li O O Li Li", "tags": "0110100111100100111001010110001111000011111110111000011100000000001110012211112111212112212221211212122112122121212112121221222211221111212221121111111111111111", "positions_angstrom": [[1.5, 6.109, 8.635], [1.19, 8.965, 16.886], [0.005, 7.173, 12.872], [9.453, 1.032, 5.308], [10.19, 9.519, 12.009], [4.208, 8.184, 6.313], [9.647, 2.476, 6.103], [7.53, 6.265, 11.802], [0.37, 8.076, 11.611], [8.096, 7.762, 11.894], [8.211, 4.734, 9.394], [3.072, 6.487, 8.501], [7.533, 4.379, 8.004], [8.339, 4.923, 12.419], [8.498, 3.562, 5.689], [2.8, 2.696, 7.627], [2.113, 1.472, 9.878], [2.699, 0.642, 12.392], [4.148, 9.202, 10.817], [9.347, 2.106, 7.666], [7.524, 4.675, 6.418], [0.104, 2.724, 13.298], [7.769, 8.031, 7.747], [1.165, 2.737, 12.044], [6.704, 9.218, 7.776], [0.029, 6.625, 8.907], [6.27, 6.278, 12.775], [3.265, 4.152, 5.543], [8.193, 6.123, 6.033], [9.105, 8.671, 5.507], [2.451, 1.864, 11.439], [4.994, 1.908, 13.399], [9.087, 0.36, 9.774], [5.246, 2.104, 11.78], [9.963, 10.041, 5.819], [0.976, 9.902, 5.3], [5.645, 8.907, 6.591], [2.952, 1.328, 8.492], [5.682, 0.737, 11.051], [3.859, 2.737, 11.238], [4.876, 6.206, 13.551], [3.456, 7.798, 11.216], [8.103, 3.411, 11.796], [5.142, 3.311, 14.305], [9.679, 5.314, 9.19], [2.338, 2.895, 6.07], [9.126, 2.39, 12.549], [3.62, 6.715, 10.019], [7.302, 5.797, 10.25], [3.351, 7.867, 7.666], [0.69, 3.065, 5.938], [9.98, 10.101, 7.441], [4.397, 5.188, 6.181], [5.026, 10.239, 9.948], [6.046, 9.201, 9.251], [4.52, 4.597, 13.546], [5.934, 4.643, 5.978], [2.359, 10.478, 5.915], [3.961, 5.355, 7.749], [3.424, 9.337, 5.493], [2.252, 0.192, 7.547], [2.692, 1.472, 5.32], [4.458, 0.77, 8.755], [8.807, 7.499, 6.64], [10.143, 7.243, 7.503], [4.354, 6.725, 5.566], [10.297, 7.67, 10.12], [8.466, 3.386, 10.235], [6.518, 3.094, 11.788], [9.003, 0.622, 8.223], [7.481, 0.161, 7.793], [1.939, 8.256, 11.416], [3.73, 4.903, 22.224], [4.88, 3.152, 22.648], [7.863, 8.539, 18.56], [5.156, 3.399, 17.477], [8.947, 8.714, 13.59], [7.029, 1.153, 15.054], [10.13, 3.162, 22.652], [1.255, 10.152, 19.128], [1.587, 6.659, 18.869], [1.143, 3.144, 19.106], [2.438, 3.16, 22.599], [6.23, 1.476, 17.176], [5.2, 4.904, 20.835], [8.589, 1.609, 16.227], [9.025, 6.847, 17.959], [5.199, 8.405, 20.832], [10.126, 10.161, 22.647], [5.23, 9.981, 17.251], [7.684, 10.159, 22.598], [7.726, 8.409, 20.641], [5.201, 1.407, 20.83], [6.411, 10.084, 18.979], [2.435, 10.157, 22.595], [8.888, 10.179, 18.27], [4.093, 5.264, 17.674], [2.479, 1.412, 20.64], [9.072, 3.164, 18.209], [2.477, 8.411, 20.635], [5.428, -0.037, 15.345], [4.877, 10.156, 22.645], [4.874, 6.654, 22.647], [5.005, 6.674, 15.078], [5.433, 6.684, 17.049], [1.065, 10.162, 21.122], [2.124, 1.419, 18.564], [7.728, 4.908, 20.643], [10.126, 6.658, 22.648], [6.644, 8.412, 16.96], [7.683, 6.662, 22.598], [7.828, 10.312, 13.854], [6.318, 3.156, 21.123], [7.965, 1.446, 18.329], [1.068, 3.162, 21.124], [10.379, 4.045, 14.202], [9.069, 4.808, 16.29], [7.73, 1.411, 20.642], [1.316, 4.126, 16.763], [7.687, 3.159, 22.6], [2.256, 4.726, 18.39], [3.728, 8.405, 22.221], [8.978, 8.409, 22.226], [7.943, 4.855, 18.44], [6.314, 6.656, 21.123], [8.981, 4.908, 22.227], [2.434, 6.661, 22.591], [3.733, 1.405, 22.223], [0.53, 6.605, 15.801], [10.334, 2.979, 16.168], [6.316, 10.157, 21.122], [-0.051, 8.411, 20.836], [3.563, 2.915, 18.477], [6.603, 3.277, 18.992], [10.366, 9.546, 14.738], [4.126, 8.131, 17.646], [8.982, 1.411, 22.227], [2.322, 8.54, 18.473], [-0.049, 1.414, 20.836], [2.479, 4.906, 20.638], [1.063, 6.66, 21.12], [2.403, 10.281, 14.98], [0.384, 1.665, 14.47], [-0.051, 4.91, 20.834], [6.566, 4.909, 16.964], [9.492, 6.494, 16.235], [8.53, 7.231, 14.993], [6.763, 3.207, 14.565], [8.064, 4.674, 14.527], [3.876, 7.107, 12.632], [1.368, 10.182, 13.211], [0.999, 10.271, 15.803], [6.589, 6.63, 18.952], [3.479, 0.055, 17.948], [8.666, 9.124, 10.403], [0.619, 5.819, 13.98], [4.386, 3.038, 15.675], [0.882, 1.282, 16.917], [9.888, 0.814, 11.249], [3.901, 0.362, 13.977]]}, "run_times": ["melt and quench of 2 cells with the learned potential PET-MAD, 64 runs (160 atoms): 2,052 to 5,844 s each on 4 vCPUs (AMD EPYC, Intel Xeon).", "r²SCAN relaxation, 127 runs (160 atoms): 99 to 671 s each on 16 vCPUs (AMD EPYC, Intel Xeon).", "HSE06 single point, 4 runs (160 atoms): 463 to 882 s each on 16 vCPUs (AMD EPYC, Intel Xeon)."]}